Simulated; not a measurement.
{"fragment": "(CH3)3CN", "formula": "C4H9N", "face": "tetragonal MoSi₂(112)", "about": "Part of a network of reactions for the thermal atomic layer deposition of MoSi2 on itself. The slab was cut from the crystal at rev-vdW-DF2's lattice (a = 3.215, c = 7.867 Å), and is 8.3 Å thick, with its lowest 57% of atoms held and Si outermost. In rev-vdW-DF2 it had the lowest surface energy of 19 endings of 9 low-index faces that aren't polar, each in its smallest cell, at chemical potentials midway between those of the film's equilibria with its two neighbouring solids. In rev-vdW-DF2's tests of this slab with Cl, CO and an adatom, a finer k-mesh than the energies' moved an energy of adsorption by up to 0.02 eV (1.8%), a wider cell (where the site was the same) by 0.03 eV (2.3%), and more held layers by 0.09 eV (7.4%), where the percentages are of those energies' mean size. Its outer atoms shift off their symmetric places, in patterns that lie within 0.02 eV a cell of one another. The film is taken to be this form of the crystal, though it may grow in another, or be amorphous.", "method": "Plane-wave PAW DFT. rev-vdW-DF2 made the structures and vibrations, from starts that learned potentials proposed, and r²SCAN+rVV10, optB88-vdW and RPBE are single points on those structures. optB88-vdW is close kin to rev-vdW-DF2, so their agreement shows little, and RPBE has no dispersion, so it binds large fragments too weakly. A star marks what is adsorbed. Each fragment is alone in its cell on a clean face, where a film that grows is crowded and rough. Energies are electronic, with no zero-point energy unless they say so. The slab is Mo24Si60, with its lowest 48 atoms held, in a cell of 1.24 nm² by 25 Å, with a dipole correction. Its k-mesh is 2×2 shifted for structures and 3×3 for energies, which are extrapolated from a Gaussian smearing of 0.2 eV. Each energy had a search for lower electronic states. rev-vdW-DF2's also tested for a magnet, and the other methods have spin only where it found one. Free molecules and solids were relaxed in rev-vdW-DF2 too, in cells and meshes of their own, and each method has one cutoff for them and the slab. Atoms count as bonded within 1.22 times the sum of their covalent radii plus 0.1 Å, and hollows of different stacking aren't told apart. Wavenumbers are with the slab held still, so by the reduced mass the stretch of a bond to one of its atoms is too low, by up to about half where that atom is much the lighter.", "search": "The learned potential PET-MAD relaxed 112 starts, which were made by docking it at random sites. It then tried 96 changes to the lowest. Another learned potential relaxed 144 more starts. DFT relaxed 2 of the proposed structures.", "known_errors": ["Against 9 binding energies of H, O and small molecules on Ru, Rh and Ir, derived from measurements, the mean absolute error was 0.33 eV (29% of the mean size) in rev-vdW-DF2, 0.49 (43%) in r²SCAN+rVV10, 0.33 (29%) in optB88-vdW and 0.29 (25%) in RPBE. In rev-vdW-DF2, all of them were too strong. RPBE's error is mostly that of NH₃ and two alkanes, which it binds too weakly or not at all. In rev-vdW-DF2, 7 differences between them of over 0.2 eV (0.61 on average) were 25% off, and 100% had the right sign. So rev-vdW-DF2 missed our pass mark (0.2 eV and 25%, with differences under 50% off and 85% right in sign). Trends between faces are barely tested. No measured case had a halogen, a precursor or a large ligand, or was on Mo or a compound.", "A random 75 early fragments were searched again, about three times as hard and from another seed. In rev-vdW-DF2 that found a state over 0.1 eV lower (3% of a mean formation energy) in 6 of them, by at most 0.8 eV. The larger ones among them had had about 50 to 65 starts on PET-MAD, where later ones have 112."], "first_starts_that_became_something_else_on_PET-MAD": {"CH3C(CH3)NCH3*": 19}, "formation_energy_eV": {"reaction": "4 CH4(g) + NH3(g) → (CH3)3CN* + 5 H2(g)", "rev-vdW-DF2": 1.7, "r²SCAN+rVV10": 2.05, "optB88-vdW": 1.59, "RPBE": 3.59, "range": "2.00 eV, 90% of their mean size (0.46 eV without RPBE)", "signs": "agree"}, "in_rev-vdW-DF2": {"bonded": "N to 1 Mo and 2 Si", "bonds_to_the_slab_Å": {"N14–Si(s)": [1.8, 1.84], "N14–Mo(s)": [2.31]}, "own_bonds_Å": {"C1–C5": 1.53, "C5–C6": 1.53, "C5–C10": 1.54, "C5–N14": 1.52}, "bader_charge_e": -1.42, "bader_charges_e": {"C1": 0.01, "C5": 0.31, "C6": 0.01, "C10": 0.01, "N14": -1.76}, "work_function_eV": {"clean": 4.58, "with_it": 4.06}, "d_band_centre_of_the_bonded_atoms_when_clean_eV": -0.28, "largest_move_of_a_slab_atom_Å": 0.42, "wavenumbers_cm-1": "68 82 104 204 217 238 261 287 294 367 392 486 518 651 760 857 900 906 926 1008 1012 1147 1199 1219 1344 1347 1374 1414 1417 1421 1439 1441 1450 2922 2924 2928 2988 2992 2996 3008 3011 3016", "structure_Å": "C1 0.00 0.00 2.37; H2 -0.39 -0.90 1.88; H3 -0.16 -0.11 3.46; H4 -0.58 0.87 2.03; C5 1.49 0.18 2.10; C6 2.27 -1.01 2.67; H7 1.96 -1.95 2.20; H8 3.36 -0.89 2.53; H9 2.08 -1.08 3.75; C10 1.99 1.48 2.73; H11 1.46 2.35 2.31; H12 1.81 1.46 3.82; H13 3.07 1.63 2.56; N14 1.75 0.28 0.60; Mo(s) 1.65 -1.26 -1.13; Si(s) 0.75 1.33 -0.47; Si(s) 3.50 0.25 0.03"}, "run_times": ["a search for a fragment's poses with the learned potential PET-MAD (98 atoms): 935 s on 16 vCPUs (Intel Xeon).", "relaxations with a learned potential, and not DFT (98 atoms): 23 s on one shared H100.", "rev-vdW-DF2 relaxation of a slab, 3 runs (84 to 98 atoms): 23 to 389 s each on 16 vCPUs (AMD EPYC, Intel Xeon).", "rev-vdW-DF2 single point on a slab, with a search for lower electronic states, 3 runs (84 to 98 atoms): 16 to 318 s each on 16 vCPUs (AMD EPYC, Intel Xeon).", "r²SCAN+rVV10 single point on a slab, with a search for lower electronic states, 2 runs (84 to 98 atoms): 92 to 389 s each on 16 vCPUs (AMD EPYC, Intel Xeon).", "optB88-vdW single point on a slab, with a search for lower electronic states, 2 runs (84 to 98 atoms): 29 to 37 s each on 16 vCPUs (AMD EPYC).", "RPBE single point on a slab, with a search for lower electronic states, 2 runs (84 to 98 atoms): 33 to 41 s each on 16 vCPUs (AMD EPYC).", "rev-vdW-DF2 force constants of an adsorbate by finite differences in the DFT code, 3 runs (98 atoms): 366 to 492 s each on 16 vCPUs (AMD EPYC)."]}